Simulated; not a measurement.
{"formula": "Eu3Fe5O12", "space_group": "Ia-3d", "property": "a calculation that gave no result", "of": "relaxed structure and ground state", "method": {"name": "BEEF-vdW", "program": "VASP 6.6.1", "in_general": "The crystal is relaxed with density functional theory in VASP, a plane-wave PAW code, using BEEF-vdW, a nonlocal van der Waals functional that was trained on molecules, solids and surfaces, with spin. DFT starts from a learned potential's guess (PET-MAD or PET-OMat) where that lies near the starting structure, and from the starting structure too where the guess goes far. A few collinear magnetic orders are tried wherever a moment survives, and the relaxation keeps the starting symmetry unless such an order lowers it. All this is at 0 K, for perfectly ordered crystals, without zero-point energy, spin–orbit coupling or a Hubbard U. VASP gives the energies, forces and stresses, and our own optimiser moves the atoms and the cell, with the stress corrected for the finite cutoff."}, "notes": ["Its times may leave out other runs that it had begun."], "structure": {"relaxed_in": null, "starting_structure": "a measured one from the Crystallography Open Database", "before_relaxation": {"space_group": "Ia-3d", "cell": {"a": 12.497}, "sites": [["Eu", "24c", 0.125, 0, 0.25], ["Fe", "16a", 0, 0, 0], ["Fe", "24d", 0.375, 0, 0.25], ["O", "96h", 0.0278, 0.0555, 0.6485]]}}, "notes_on_the_results": {"notes": ["It was stopped before it finished."]}, "run_times": {"this_calculation": ["The learned potential PET-OMat, first guess at the structure, which DFT may not use (80 atoms): 8 s on 4 vCPUs (AMD EPYC).", "VASP, BEEF-vdW single point (80 atoms, 2×2×2 k-mesh, spin-polarised, light settings): 3.4 h on 32 vCPUs (AMD EPYC).", "The learned potential PET-OMat, finite-difference Hessian to precondition DFT's relaxation (80 atoms): 15 s on 4 vCPUs (Intel Xeon).", "VASP, BEEF-vdW relaxation, unfinished (80 atoms, 3×3×3 k-mesh, spin-polarised): 5.0 h on 32 vCPUs (AMD EPYC).", "Together these used 269 vCPU-hours."]}}